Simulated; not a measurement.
{"formula": "HfCuBi", "space_group": "I4/mmm", "property": "one free layer's structure and bands, and the energy to peel it off the crystal", "method": {"name": "r²SCAN+rVV10", "program": "dft", "known_error": "In our tests its exfoliation energies lay within the wide scatter of measurements for three crystals and 35% under the one measurement for a fourth, and of gapless layers only graphene has been compared, whose work function it put 0.3 eV too low."}, "notes": ["The layer's values leave out spin–orbit coupling.", "The layer was relaxed with about 14 Å of vacuum between its images, keeping its symmetry, and wasn't tested for distortions or unstable vibrations. Its cell is converged to about 0.3% by its stress, with any steps made between relaxations in fixed cells.", "The space group and the ground state are the bulk crystal's, as are the sizes of the errors in the later notes, though their warnings about the method hold for the layer too."], "caution": "Some of these results are doubtful; see the notes after them.", "structure": {"free_layer": {"layer_group_in_its_standard_setting": "p4/nmm", "cell": {"a": 3.162, "b": 3.162, "gamma": 90.0}, "columns": ["element", "x", "y", "height_Å"], "atoms": [["Hf", 0.0, 0.0, -2.219], ["Hf", 0.5, 0.5, 2.219], ["Cu", 0.5, 0.5, -0.593], ["Cu", 0.0, 0.0, 0.593], ["Bi", 0.5, 0.5, -4.554], ["Bi", 0.0, 0.0, 4.554]], "relaxed_in": "r²SCAN+rVV10"}, "bulk_crystal": {"cell": {"a": 3.162, "c": 26.628}, "sites": [["Hf", "4e", 0, 0, 0.1668], ["Cu", "4e", 0, 0, 0.2723], ["Bi", "4e", 0, 0, 0.4213]], "relaxed_in": "r²SCAN+rVV10", "starting_structure": "a calculated one from the Alexandria database"}}, "values": {"exfoliation_energy_meV_per_Å2": 19.0, "exfoliation_energy_meV_per_atom": 32, "exfoliation_energy_from_a_better_stacking_meV_per_Å2": 25.5, "layer_band_gap_eV": 0.0, "layer_states_at_fermi_level_per_eV_per_atom": 0.4, "layer_work_function_eV": 4.07, "layer_magnetic_order": "none", "layer_thickness_between_outermost_nuclei_Å": 9.11, "layer_strain_when_freed_percent": 0.0, "layer_spacing_in_the_crystal_Å": 13.31, "shortest_contact_between_layers_Å": 4.19}, "ground_state": {"method": "r²SCAN+rVV10", "program": "dft", "energy_above_hull_meV_per_atom": 106, "magnetic_order": "none"}, "notes_on_the_results": {"notes": ["By an estimate from runs of rigid layers, the crystal would gain 6.5 meV/Å² by sliding its layers to another stacking.", "The shortest contact between the crystal's layers is Bi–Bi, which may be partly a chemical bond, unlike those in the van der Waals crystals of our tests."]}, "run_times": {"this_property": ["r²SCAN+rVV10 single point, 8 runs (6 atoms): from 22 s (324 k-points, cell with vacuum) to 2.0 min (1,620 k-points) on 4 vCPUs (Intel Xeon), summing to 9.0 min.", "r²SCAN+rVV10 single point, 11 runs (6 atoms, 1,620 k-points): 14 to 58 s each on 16 vCPUs, summing to 5.9 min.", "r²SCAN+rVV10 relaxation in a fixed cell (6 atoms, 324 k-points, cell with vacuum, 3 steps): 10 s on 16 vCPUs (AMD EPYC).", "r²SCAN+rVV10 single point with band energies (6 atoms, 324 k-points, bands at 120 k-points, cell with vacuum): 13 s on 16 vCPUs (AMD EPYC).", "Together these used 2.3 vCPU-hours."]}}